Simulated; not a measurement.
{"formula": "Ag2MoI4O14", "space_group": "C2/c", "property": "the band gap as a Kohn–Sham gap plus an explicit derivative discontinuity", "method": {"name": "the GLLB-SC potential, starting from the crystal as relaxed in r²SCAN", "program": "GPAW 26.7.0", "run_in": "GLLB-SC", "in_general": "Kuisma and colleagues' potential (2010) models exact exchange, and jumps when an electron is added. It runs self-consistently on the ground state's structure, in any antiferromagnetic order, without spin–orbit coupling. Against measured gaps (Tran and Blaha's list, 2017), at measured cells, ours err by 0.35 eV without bias for 29 common s–p semiconductors. They average 0.8 eV too high for 19 wide-gap insulators, and 0.9 too low for four copper(I) compounds. GPAW gives the levels and the discontinuity, and our own scripts find the band edges. Any check in JDFTx uses pseudopotentials from an atomic solver of our own, since it can't read GPAW's files."}, "values": {"band_gap_in_GLLB-SC_in_eV": 3.54, "excess_of_the_least_direct_gap_over_the_band_gap_in_GLLB-SC_in_eV": 0.1}, "structure": {"cell": {"a": 12.571, "b": 5.702, "c": 17.516, "beta": 99.07}, "sites": [["Ag", "8f", 0.1747, -0.0014, 0.4615], ["Mo", "4e", 0, 0.9264, 0.25], ["I", "8f", 0.0435, 0.4134, 0.5886], ["I", "8f", 0.2125, 0.5048, 0.8265], ["O", "8f", 0.0128, 0.151, 0.8592], ["O", "8f", 0.0493, 0.3062, 0.9976], ["O", "8f", 0.1093, 0.1107, 0.2552], ["O", "8f", 0.1146, 0.3707, 0.7491], ["O", "8f", 0.1224, 0.3899, 0.3907], ["O", "8f", 0.1619, 0.2553, 0.5681], ["O", "8f", 0.2362, 0.2547, 0.1213]], "relaxed_in": "r²SCAN", "starting_structure": "a measured one from the Crystallography Open Database"}, "notes_on_the_results": {"notes": ["Band gap in GLLB-SC, by GPAW, on the structure that r²SCAN gave: 3.54 eV, indirect, from the zone-boundary point k = (1, 0, 0) to a point near k = (0.09, 0.46, 0). The least direct gap is 3.63 eV, at a point near k = (0.89, 0, −0.1). Here k is in the reciprocal axes of the conventional cell.", "The Kohn–Sham levels lie 2.72 eV apart, and the derivative discontinuity raises the empty ones by 0.81 eV.", "Band gap in r²SCAN itself, by our DFT code in the ground state: 2.12 eV, indirect, from the zone-boundary point k = (1, 0, 0) to a point near k = (0.07, 0.46, −0.01)."]}, "run_times": {"this_calculation": ["GPAW, GLLB-SC ground state and band-edge search (42 atoms, 15 k-points): 2.2 h on 16 vCPUs (AMD EPYC)."]}}